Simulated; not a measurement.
{"material": "amorphous Si₃₉Al₃₆B₂₅ oxide", "nominal_atomic_percent": {"Al": 13.36, "B": 9.28, "O": 62.89, "Si": 14.47}, "how_its_cells_were_made": "The learned potential PET-MAD-S 1.6 cooled 6 melts of about 98 atoms (starting temperature 4200 to 4500 K) at 110 to 120 K/ps, with its pressure corrected to DFT's, to 45% of their starting temperature, and then to 300 K in a few ps. VASP, in r²SCAN+rVV10 without spin, then relaxed each glass's atoms and volume at 0 K. Springs kept the hot anions from pairing. So fast a quench leaves more disorder than a real glass has, and the composition may really crystallise or unmix.", "cell": "Number 5 of 6. One cell's values scatter about the glass's.", "atoms_in_the_cell": {"Al": 13, "B": 9, "O": 61, "Si": 14}, "structure": {"method": "A learned potential's quench, last relaxed in r²SCAN+rVV10 by our DFT code.", "cubic_cell_side_angstrom": 10.792, "positions_angstrom": {"Al": [[1.63, 3.54, 9.64], [3.57, 5.14, 8.0], [0.82, 6.02, 2.59], [10.26, 4.37, 0.32], [8.63, 9.36, 6.49], [8.03, 6.42, 7.07], [6.4, 10.66, 10.6], [6.67, 4.01, 8.47], [2.93, 1.35, 2.63], [10.32, 8.44, 3.21], [8.28, 3.7, 5.38], [10.05, 1.34, 6.99], [9.57, 3.83, 8.2]], "B": [[5.8, 5.4, 6.35], [1.5, 1.62, 5.08], [1.88, 5.16, 5.73], [0.01, 10.34, 4.93], [10.47, 6.21, 5.26], [3.9, 5.97, 4.49], [9.95, 3.53, 2.92], [6.34, 1.89, 4.25], [5.26, 7.08, 0.03]], "O": [[7.09, 2.46, 7.84], [5.22, 9.03, 7.82], [7.5, 8.59, 5.46], [0.03, 6.86, 4.06], [0.27, 7.63, 1.78], [2.53, 5.66, 4.59], [0.1, 4.33, 9.2], [9.36, 6.5, 5.95], [5.26, 4.6, 7.58], [10.56, 4.62, 2.26], [3.89, 7.06, 0.1], [0.5, 5.22, 5.71], [9.05, 3.79, 3.88], [6.47, 0.67, 3.76], [6.24, 6.73, 7.05], [4.79, 5.55, 5.42], [5.69, 0.49, 6.72], [9.88, 8.5, 10.29], [8.81, 3.45, 0.3], [7.29, 9.22, 10.24], [0.37, 9.87, 3.73], [6.36, 3.71, 10.12], [10.22, 9.54, 5.86], [5.96, 7.12, 1.18], [3.26, 0.04, 7.75], [7.66, 1.27, 10.5], [6.91, 6.71, 3.58], [9.1, 10.47, 8.98], [5.93, 9.03, 3.4], [1.89, 2.0, 3.89], [2.05, 5.64, 1.41], [9.87, 6.03, 0.15], [6.6, 2.59, 1.66], [5.35, 0.36, 9.34], [5.53, 2.91, 3.93], [5.86, 7.08, 9.58], [8.41, 0.41, 6.69], [3.94, 0.08, 3.25], [8.63, 8.65, 3.1], [7.22, 2.2, 5.33], [0.64, 0.73, 7.87], [2.45, 4.65, 6.81], [10.27, 2.27, 2.46], [7.13, 4.93, 5.96], [2.8, 4.93, 9.7], [8.46, 8.2, 7.94], [2.51, 2.4, 8.74], [4.25, 6.68, 3.38], [1.37, 7.18, 10.21], [1.71, 0.87, 1.49], [8.21, 5.0, 8.26], [0.19, 0.93, 5.31], [9.54, 3.11, 6.54], [5.5, 4.83, 2.18], [9.5, 2.12, 8.74], [3.88, 2.66, 1.9], [0.83, 3.1, 0.38], [2.23, 1.85, 6.19], [10.22, 0.85, 0.27], [5.71, 10.64, 1.34], [3.76, 6.85, 7.96]], "Si": [[4.83, 10.59, 7.95], [10.73, 7.34, 0.16], [0.41, 1.72, 1.23], [2.15, 1.22, 7.69], [7.04, 1.34, 6.75], [5.2, 7.48, 8.13], [5.27, 3.26, 2.34], [7.29, 8.28, 3.89], [2.55, 6.22, 10.79], [5.44, 10.48, 2.89], [7.33, 2.87, 0.27], [9.2, 1.02, 9.86], [8.62, 8.98, 9.42], [5.66, 6.38, 2.6]]}}, "density": {"method": "The volume that VASP's r²SCAN+rVV10 gave after the learned potential's quench.", "known_error": "It was 4% from the measured density (root mean square) in 45 oxide glasses and dense films.", "g_per_cm3": 2.4}, "thermal_conductivity": {"method": "Calculated by the harmonic theory of Allen and Feldman, in r²SCAN+rVV10 without spin, by our plane-wave PAW DFT code. That relaxed the cell's atoms again at its volume, to 0.003 eV/Å, and found its force constants by perturbation theory, at 500 eV and Γ. They were interpolated to 4×4×4 wavevectors, with the long-ranged forces of the Born charges. A mode's diffusivity sums its couplings to the others by the heat flux, and we gave that sum's delta function a Gaussian's standard deviation of 1.7 meV, which is four spacings of the lower half of the modes. The modes have Bose–Einstein statistics, and the structure is frozen at every temperature. Anharmonicity, the long free paths of sound waves, any electrons' heat and a film's interfaces are left out.", "known_error": "It usually reads low, and it failed its check on films. For about 55 bulk oxide glasses at room temperature, it gave a median 0.8 of the measured value, and 0.65 to 1.1 for eight in ten. About a quarter of those were measured as diffusivities, which we multiplied by our own heat capacities. For 19 oxide and nitride films the median was 0.8 too, but that range was 0.5 to 1.6, and it predicted the changes between one laboratory's films no better than assuming none. In–Zn and In–Ga–Zn oxides read 0.45 to 0.75, and no oxide of Hf or Zr could be checked. Other temperatures are nearly unchecked, and the cold values can be much lower still, as Si₃N₄'s was at 100 K.", "at_300_k_w_per_m_k": 0.915, "along_x_y_and_z_at_300_k_w_per_m_k": [0.963, 0.829, 0.953], "by_temperature_w_per_m_k": {"100 K": 0.429, "150 K": 0.613, "200 K": 0.745, "250 K": 0.842, "300 K": 0.915, "400 K": 1.01, "500 K": 1.08, "600 K": 1.12}}, "dielectric_response": {"method": "Perturbation theory in r²SCAN+rVV10 by our DFT code, on a shifted 2×2×2 mesh, with the ions' part from the harmonic modes at Γ. One soft mode can dominate that part in a cell.", "known_error": "These weren't themselves checked against measurements. In 356 oxide cells both constants were a median 2% above those of a method in VASP, whose static constant erred by about 25% against measured oxides. That one was 1.6 to 1.8 times too high for five of nine films with much La or Zr, and only 0.4 to 0.6 of the four highest measured constants, those of Nb₂O₅, SrTa₂O₆, LaLuO₃ and a bismuth borate.", "electronic_dielectric_constant": 2.33, "static_dielectric_constant": 5.33, "mean_born_charges_e": {"Al": 2.74, "B": 2.24, "O": -1.65, "Si": 3.19}}, "run_times": ["r²SCAN+rVV10 relaxation, perturbation theory with a field and Allen–Feldman sums in our DFT code (97 atoms): 363 s on 16 vCPUs (AMD EPYC)."]}